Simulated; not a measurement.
{"formula": "ZnAlAsSe", "space_group": "R3m", "property": "phonon spectrum", "method": {"name": "harmonic phonons by finite displacements in r²SCAN", "program": "The DFT code for the forces and phonopy 4.13 for the interpolation, with our own scripts for the force constants and sums", "known_error": "In our tests of r²SCAN on insulators without moments, the highest optical frequency at Γ, without any longitudinal shift, was typically 1.3% from the measured one (91 crystals) and the entropy at 298 K 1.2% (62), with nine in ten within about 6 and 4%, but one soft polar mode was 30% too low."}, "notes": ["The force constants are from frozen waves at 8 distinct wavevectors, on a superlattice that is at least 16 Å across.", "The LO–TO splitting is from Born charges and ε∞ found by perturbation theory with r²SCAN.", "The optical frequencies at Γ are without the shift of the longitudinal modes.", "The sums over the modes are given whether or not the crystal survives to each temperature, and leave out anharmonicity and thermal expansion.", "An instability between the calculated wavevectors could be missed, as could a weak one to a uniform strain.", "The Debye temperature is that of a Debye spectrum with the same mean frequency, and can lie far from the usual one, which rests on the sound waves.", "The dispersion's lines are in the reciprocal axes of the conventional cell, and run from Γ up to the wave that doubles the primitive cell. A point with * is interpolated, which is least sure for the lowest branches, and can make a real mode imaginary. At ζ = 0 the longitudinal modes have their shift for that direction.", "Wavevectors q are in the reciprocal axes of the conventional cell.", "The remaining notes are on the crystal's structure and ground state.", "The gap in r²SCAN is typically 20 to 30% too narrow, by our tests."], "values": {"has_imaginary_modes": false, "highest_frequency_cm-1": 393, "optical_frequencies_at_gamma_cm-1": [66, 66, 188, 188, 189, 235, 348, 366, 366], "highest_longitudinal_frequency_at_gamma_cm-1": 393, "frequencies_at_zone_boundary_cm-1": {"q = (0, 0, 3/2)": [49, 49, 59, 59, 122, 138, 187, 187, 254, 364, 364, 378], "q = (0, 1/2, 1)": [61, 66, 88, 94, 184, 191, 195, 217, 230, 333, 350, 384], "q = (1/2, 0, 1/2)": [70, 97, 98, 120, 164, 184, 189, 205, 237, 329, 348, 374]}, "dispersion_cm-1": {"(ζ, 0, 0)": {"ζ = 0": [0, 0, 0, 66, 67, 188, 189, 204, 235, 348, 366, 393], "ζ = 3/8*": [64, 79, 96, 112, 158, 189, 195, 200, 235, 328, 350, 379], "ζ = 3/4": [64, 71, 88, 105, 136, 166, 187, 201, 242, 331, 352, 387], "ζ = 9/8*": [40, 60, 74, 84, 102, 159, 188, 195, 247, 357, 361, 378], "ζ = 3/2": [61, 66, 88, 94, 184, 191, 195, 217, 230, 333, 350, 384]}, "(ζ, ζ, 0)": {"ζ = 0": [0, 0, 0, 66, 67, 188, 189, 204, 235, 348, 366, 393], "ζ = 1/6*": [55, 77, 101, 108, 136, 182, 191, 202, 234, 328, 357, 377], "ζ = 1/4": [72, 90, 112, 132, 159, 184, 197, 198, 234, 327, 352, 358], "ζ = 1/3*": [80, 88, 104, 141, 174, 177, 200, 204, 232, 328, 348, 354], "ζ = 1/2": [61, 66, 88, 94, 184, 191, 195, 217, 230, 333, 350, 384]}, "(0, 0, ζ)": {"ζ = 0": [0, 0, 0, 66, 66, 188, 188, 196, 243, 366, 366, 379], "ζ = 3/8*": [13, 13, 35, 67, 67, 188, 188, 190, 245, 366, 366, 379], "ζ = 3/4*": [27, 27, 67, 67, 70, 176, 187, 187, 250, 365, 365, 379], "ζ = 9/8*": [40, 40, 63, 63, 101, 156, 187, 187, 253, 364, 364, 378], "ζ = 3/2": [49, 49, 59, 59, 122, 138, 187, 187, 254, 364, 364, 378]}}, "density_of_states": {"bin_width_cm-1": 20, "percent_of_modes": [0, 1, 3, 11, 11, 7, 3, 3, 6, 15, 7, 7, 1, 0, 0, 0, 7, 9, 5, 3]}, "mean_frequency_cm-1": 197, "mean_frequency_by_element_cm-1": {"Zn": 143, "Al": 307, "As": 180, "Se": 158}, "debye_temperature_of_the_mean_frequency_K": 378, "widest_gap_cm-1": 71, "branch_groups": [{"branches": 8, "range_cm-1": [0, 217], "kinetic_energy_percent": {"Se": 35, "Zn": 32, "As": 26}}, {"branches": 1, "range_cm-1": [230, 254], "kinetic_energy_percent": {"As": 46, "Zn": 42, "Se": 11}}, {"branches": 3, "range_cm-1": [325, 393], "kinetic_energy_percent": {"Al": 80, "As": 15}}], "zero_point_energy_meV_per_atom": 36.6, "vibrational_free_energy_meV_per_atom": {"50 K": 36, "100 K": 33, "200 K": 15, "298 K": -13, "600 K": -140, "1000 K": -367}, "vibrational_entropy_J_per_K_mol_atoms": {"50 K": 3.4, "100 K": 10.5, "200 K": 22.7, "298 K": 31.4, "600 K": 48.0, "1000 K": 60.5}, "isochoric_heat_capacity_J_per_K_mol_atoms": {"50 K": 6.6, "100 K": 14.0, "200 K": 20.6, "298 K": 22.8, "600 K": 24.4, "1000 K": 24.7}, "isochoric_specific_heat_at_298_K_J_per_g_K": 0.37, "mean_on_site_force_constant_N_per_m": {"Zn": 96, "Al": 165, "As": 181, "Se": 137}, "rms_displacement_along_one_axis_at_298_K_Å": {"Zn": 0.11, "Al": 0.093, "As": 0.088, "Se": 0.092}, "rms_displacement_along_one_axis_at_0_K_Å": {"Zn": 0.048, "Al": 0.052, "As": 0.041, "Se": 0.042}, "rms_displacement_by_axis_at_298_K_Å": {"Zn": {"c": 0.102, "perpendicular to c": 0.114}, "Al": {"c": 0.094, "perpendicular to c": 0.092}, "As": {"c": 0.091, "perpendicular to c": 0.086}, "Se": {"c": 0.086, "perpendicular to c": 0.095}}}, "structure": {"cell": {"a": 4.011, "c": 19.629}, "sites": [["Zn", "3a", 0, 0, 0], ["Al", "3a", 0, 0, 0.496], ["As", "3a", 0, 0, 0.1234], ["Se", "3a", 0, 0, 0.6205]], "relaxed_in": "r²SCAN", "starting_structure": "a calculated one, made by putting other elements into a structure from the Materials Project or the Crystallography Open Database and relaxing it with the learned potential PET-OMat"}, "ground_state": {"method": "r²SCAN", "program": "dft", "energy_above_hull_meV_per_atom": 1, "magnetic_order": "none"}, "notes_on_the_results": {"notes": ["The zone's boundary is listed only where a wave doubles the cell. The softest mode there has 51% of its kinetic energy on Zn and 49% on Se, and moves the atoms mostly perpendicular to c. Zn moves furthest."]}, "run_times": {"this_property": ["r²SCAN single point, 29 runs: from 13 s (4 atoms, 256 k-points) to 41 s (8 atoms, 128 k-points) on 4 vCPUs (AMD EPYC), summing to 12 min.", "r²SCAN single point, 28 runs (16 atoms, 64 k-points): 13 to 25 s each on 16 vCPUs (AMD EPYC), summing to 8.4 min.", "r²SCAN DFPT permittivity and Born charges with their ground state (4 atoms, 196 k-points, further k-points of its own for the field's response): 26 s on 4 vCPUs (Intel Xeon 6975P-C).", "phonopy, phonon spectrum and thermal properties from given force constants (4 atoms): 3 s on 4 vCPUs (AMD EPYC).", "phonopy, phonon density of states from given force constants (4 atoms): 3 s on 4 vCPUs (AMD EPYC).", "phonopy, phonon dispersion from given force constants (4 atoms): 2 s on 4 vCPUs (AMD EPYC).", "Together these used 3.1 vCPU-hours."]}}